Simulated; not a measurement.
{"material": "amorphous B₀.₇Sc₀.₃O₀.₉₁N₀.₃₉ on 4H-SiC", "family": "amorphous insulators on GaN and silicon carbide", "design": {"channel": "4H-SiC", "host": "B", "guest": "Sc", "share": 0.3, "nitrogen": 0.3}, "what": "one periodic stack of amorphous B₀.₇Sc₀.₃O₀.₉₁N₀.₃₉ and 4H-SiC(0001), with two interfaces", "formula": "Sc16B38C120H24N24O57Si120", "method": "Quenched from the melt with the learned potential PET-MAD, and partly relaxed in r²SCAN with the channel's inner planes held. The barriers use this stack's line-up, HSE06 edges for the channel, and dielectric-dependent PBE0 edges for the vibrating glass. The channel is two mirrored halves, whose backs are capped with hydrogen and face each other across a gap.", "check_against_measurements": {"summary": "Barriers for holes were compared with 18 photoemission values from three groups, mostly of simple oxides on GaN. A change of insulator within one group's values was 0.63 eV off, against 1.03 eV for predicting no change, but among the metal oxides alone it was hardly better than predicting no change. Barriers for electrons failed the same check (1.6 eV off, no better than no change), and oxynitrides, the interface's own dipole and the other properties are unchecked.", "properties": {"barrier for holes": {"bar": "missed, with an error in a change of 0.63 eV, where 0.5 was allowed and predicting no change gives 1.03", "least_change_taken_as_resolved": "0.65 eV"}}, "failed": {"barrier for electrons": "an error in a change of 1.63 eV, against a bar of 0.50 and 1.60 for predicting no change"}}, "known_limit": "Against 12 measured cases on GaN and SiC, ten of this method's conduction edges were within about 0.8 eV, as often high as low. MgO's was about 3 eV too low, and that of an oxide of Al and Ti 1.5 eV too high. So a change in the barrier for electrons between insulators was no better than predicting none.", "caveats": ["By our own rule, a cell is partly crystallised if its cations' strongest Bragg peak is over half a perfect crystal's. Glassy ones have 0.15 to 0.4 of it, and some lie between.", "The hybrid's gaps of these glasses can miss those of real films by about 2 eV either way. Silica's is 9.9 eV against a measured 8.9 (Afanas'ev and Stesmans, 2000), and MgO's barriers on GaN are 2.3 eV for holes and 0.1 for electrons, against a measured 1.2 and 2.8 (Supardan and colleagues, 2019)."], "quench_ps": 13.8, "partly_crystallised": false, "strongest_bragg_peak_of_the_cations": 0.159, "barriers_ev": {"electrons": 2.203, "holes": 0.84}, "r2scan_gap_at_one_k_point_ev": 1.736, "largest_force_left_ev_angstrom": 0.062, "structure_from_learned_potential": {"lattice_angstrom": [[9.228, 5.328, 0.0], [-9.228, 5.328, 0.0], [0.0, 0.0, 45.604]], "sites_fractional": [["Si", 0.997, 0.4989, 0.5939], ["Si", 0.1633, 0.8319, 0.6022], ["Si", 0.9929, 0.9966, 0.6014], ["Si", 0.1702, 0.339, 0.6012], ["Si", 0.3292, 0.6614, 0.5986], ["Si", 0.3312, 0.1677, 0.5995], ["Si", 0.503, 0.5012, 0.603], ["Si", 0.6623, 0.8348, 0.6018], ["Si", 0.4959, 0.0022, 0.6015], ["Si", 0.6593, 0.3271, 0.6023], ["Si", 0.8277, 0.6678, 0.601], ["Si", 0.8315, 0.1653, 0.6036], ["C", 0.1641, 0.6662, 0.5867], ["C", 0.3295, 0.999, 0.5871], ["C", 0.1614, 0.1665, 0.5879], ["C", 0.3364, 0.4998, 0.5866], ["C", 0.4946, 0.8332, 0.5879], ["C", 0.499, 0.3347, 0.587], ["C", 0.6635, 0.668, 0.5872], ["C", 0.8294, 0.9997, 0.5877], ["C", 0.6656, 0.1654, 0.5879], ["C", 0.8287, 0.4985, 0.5886], ["C", 0.9967, 0.8316, 0.5878], ["C", 0.9991, 0.3327, 0.5877], ["Si", 0.1667, 0.6672, 0.5448], ["Si", 0.3328, 1.0, 0.5458], ["Si", 0.1656, 0.1666, 0.546], ["Si", 0.3349, 0.4996, 0.5455], ["Si", 0.4997, 0.8337, 0.5459], ["Si", 0.4998, 0.3338, 0.5459], ["Si", 0.6657, 0.6672, 0.546], ["Si", 0.8323, 0.9998, 0.5462], ["Si", 0.6661, 0.1659, 0.5463], ["Si", 0.8317, 0.4995, 0.5454], ["Si", 0.9994, 0.8337, 0.5461], ["Si", 0.9997, 0.3324, 0.5453], ["C", 0.1667, 0.5, 0.532], ["C", 0.3333, 0.8333, 0.532], ["C", 0.1667, 1.0, 0.532], ["C", 0.3333, 0.3333, 0.532], ["C", 0.5, 0.6667, 0.532], ["C", 0.5, 0.1667, 0.532], ["C", 0.6667, 0.5, 0.532], ["C", 0.8333, 0.8333, 0.532], ["C", 0.6667, 1.0, 0.532], ["C", 0.8333, 0.3333, 0.532], ["C", 0.0, 0.6667, 0.532], ["C", 0.0, 0.1667, 0.532], ["Si", 0.1667, 0.5, 0.4905], ["Si", 0.3333, 0.8333, 0.4905], ["Si", 0.1667, 1.0, 0.4905], ["Si", 0.3333, 0.3333, 0.4905], ["Si", 0.5, 0.6667, 0.4905], ["Si", 0.5, 0.1667, 0.4905], ["Si", 0.6667, 0.5, 0.4905], ["Si", 0.8333, 0.8333, 0.4905], ["Si", 0.6667, 1.0, 0.4905], ["Si", 0.8333, 0.3333, 0.4905], ["Si", 0.0, 0.6667, 0.4905], ["Si", 0.0, 0.1667, 0.4905], ["C", 0.1667, 0.6667, 0.4767], ["C", 0.3333, 0.0, 0.4767], ["C", 0.1667, 0.1667, 0.4767], ["C", 0.3333, 0.5, 0.4767], ["C", 0.5, 0.8333, 0.4767], ["C", 0.5, 0.3333, 0.4767], ["C", 0.6667, 0.6667, 0.4767], ["C", 0.8333, 0.0, 0.4767], ["C", 0.6667, 0.1667, 0.4767], ["C", 0.8333, 0.5, 0.4767], ["C", 0.0, 0.8333, 0.4767], ["C", 0.0, 0.3333, 0.4767], ["Si", 0.1667, 0.6667, 0.4353], ["Si", 0.3333, 0.0, 0.4353], ["Si", 0.1667, 0.1667, 0.4353], ["Si", 0.3333, 0.5, 0.4353], ["Si", 0.5, 0.8333, 0.4353], ["Si", 0.5, 0.3333, 0.4353], ["Si", 0.6667, 0.6667, 0.4353], ["Si", 0.8333, 0.0, 0.4353], ["Si", 0.6667, 0.1667, 0.4353], ["Si", 0.8333, 0.5, 0.4353], ["Si", 0.0, 0.8333, 0.4353], ["Si", 0.0, 0.3333, 0.4353], ["C", 1.0, 0.5, 0.4216], ["C", 0.1667, 0.8333, 0.4216], ["C", 0.0, 0.0, 0.4216], ["C", 0.1667, 0.3333, 0.4216], ["C", 0.3333, 0.6667, 0.4216], ["C", 0.3333, 0.1667, 0.4216], ["C", 0.5, 0.5, 0.4216], ["C", 0.6667, 0.8333, 0.4216], ["C", 0.5, 1.0, 0.4216], ["C", 0.6667, 0.3333, 0.4216], ["C", 0.8333, 0.6667, 0.4216], ["C", 0.8333, 0.1667, 0.4216], ["Si", 1.0, 0.5, 0.3801], ["Si", 0.1667, 0.8333, 0.3801], ["Si", 0.0, 0.0, 0.3801], ["Si", 0.1667, 0.3333, 0.3801], ["Si", 0.3333, 0.6667, 0.3801], ["Si", 0.3333, 0.1667, 0.3801], ["Si", 0.5, 0.5, 0.3801], ["Si", 0.6667, 0.8333, 0.3801], ["Si", 0.5, 1.0, 0.3801], ["Si", 0.6667, 0.3333, 0.3801], ["Si", 0.8333, 0.6667, 0.3801], ["Si", 0.8333, 0.1667, 0.3801], ["C", 0.1667, 0.6667, 0.3662], ["C", 0.3333, 0.0, 0.3662], ["C", 0.1667, 0.1667, 0.3662], ["C", 0.3333, 0.5, 0.3662], ["C", 0.5, 0.8333, 0.3662], ["C", 0.5, 0.3333, 0.3662], ["C", 0.6667, 0.6667, 0.3662], ["C", 0.8333, 0.0, 0.3662], ["C", 0.6667, 0.1667, 0.3662], ["C", 0.8333, 0.5, 0.3662], ["C", 0.0, 0.8333, 0.3662], ["C", 0.0, 0.3333, 0.3662], ["H", 0.1667, 0.6667, 0.3428], ["H", 0.3333, 0.0, 0.3428], ["H", 0.1667, 0.1667, 0.3428], ["H", 0.3333, 0.5, 0.3428], ["H", 0.5, 0.8333, 0.3428], ["H", 0.5, 0.3333, 0.3428], ["H", 0.6667, 0.6667, 0.3428], ["H", 0.8333, 0.0, 0.3428], ["H", 0.6667, 0.1667, 0.3428], ["H", 0.8333, 0.5, 0.3428], ["H", 0.0, 0.8333, 0.3428], ["H", 0.0, 0.3333, 0.3428], ["Si", 0.0026, 0.5077, 0.9996], ["Si", 0.1705, 0.8404, 0.9992], ["Si", 0.0048, 0.0025, 0.0028], ["Si", 0.1591, 0.3312, 0.9997], ["Si", 0.3397, 0.6723, 0.0], ["Si", 0.3371, 0.1727, 0.0015], ["Si", 0.5109, 0.508, 0.9971], ["Si", 0.6634, 0.8407, 0.0006], ["Si", 0.4996, 0.0047, 0.0025], ["Si", 0.6709, 0.337, 0.0008], ["Si", 0.8286, 0.6698, 0.9993], ["Si", 0.8318, 0.1623, 0.0023], ["C", 0.1704, 0.6714, 0.0125], ["C", 0.3332, 0.0039, 0.0153], ["C", 0.17, 0.1725, 0.0144], ["C", 0.3345, 0.4991, 0.0106], ["C", 0.4986, 0.8377, 0.0154], ["C", 0.5041, 0.3398, 0.013], ["C", 0.666, 0.673, 0.0136], ["C", 0.8349, 0.9991, 0.0149], ["C", 0.6677, 0.1679, 0.0146], ["C", 0.8358, 0.5059, 0.0133], ["C", 0.0001, 0.8316, 0.0133], ["C", 0.9972, 0.3367, 0.0138], ["Si", 0.1675, 0.6678, 0.0548], ["Si", 0.3329, 0.0001, 0.056], ["Si", 0.1677, 0.1683, 0.0557], ["Si", 0.334, 0.4995, 0.0542], ["Si", 0.4995, 0.8339, 0.056], ["Si", 0.5007, 0.3351, 0.055], ["Si", 0.6663, 0.6676, 0.055], ["Si", 0.8332, 0.9992, 0.0559], ["Si", 0.6667, 0.1668, 0.0559], ["Si", 0.834, 0.5013, 0.0551], ["Si", 0.9998, 0.8322, 0.0551], ["Si", 0.9995, 0.3344, 0.0554], ["C", 0.1667, 0.5, 0.0689], ["C", 0.3333, 0.8333, 0.0689], ["C", 0.1667, 1.0, 0.0689], ["C", 0.3333, 0.3333, 0.0689], ["C", 0.5, 0.6667, 0.0689], ["C", 0.5, 0.1667, 0.0689], ["C", 0.6667, 0.5, 0.0689], ["C", 0.8333, 0.8333, 0.0689], ["C", 0.6667, 1.0, 0.0689], ["C", 0.8333, 0.3333, 0.0689], ["C", 0.0, 0.6667, 0.0689], ["C", 0.0, 0.1667, 0.0689], ["Si", 0.1667, 0.5, 0.1104], ["Si", 0.3333, 0.8333, 0.1104], ["Si", 0.1667, 1.0, 0.1104], ["Si", 0.3333, 0.3333, 0.1104], ["Si", 0.5, 0.6667, 0.1104], ["Si", 0.5, 0.1667, 0.1104], ["Si", 0.6667, 0.5, 0.1104], ["Si", 0.8333, 0.8333, 0.1104], ["Si", 0.6667, 1.0, 0.1104], ["Si", 0.8333, 0.3333, 0.1104], ["Si", 0.0, 0.6667, 0.1104], ["Si", 0.0, 0.1667, 0.1104], ["C", 0.1667, 0.6667, 0.1243], ["C", 0.3333, 0.0, 0.1243], ["C", 0.1667, 0.1667, 0.1243], ["C", 0.3333, 0.5, 0.1243], ["C", 0.5, 0.8333, 0.1243], ["C", 0.5, 0.3333, 0.1243], ["C", 0.6667, 0.6667, 0.1243], ["C", 0.8333, 0.0, 0.1243], ["C", 0.6667, 0.1667, 0.1243], ["C", 0.8333, 0.5, 0.1243], ["C", 0.0, 0.8333, 0.1243], ["C", 0.0, 0.3333, 0.1243], ["Si", 0.1667, 0.6667, 0.1656], ["Si", 0.3333, 0.0, 0.1656], ["Si", 0.1667, 0.1667, 0.1656], ["Si", 0.3333, 0.5, 0.1656], ["Si", 0.5, 0.8333, 0.1656], ["Si", 0.5, 0.3333, 0.1656], ["Si", 0.6667, 0.6667, 0.1656], ["Si", 0.8333, 0.0, 0.1656], ["Si", 0.6667, 0.1667, 0.1656], ["Si", 0.8333, 0.5, 0.1656], ["Si", 0.0, 0.8333, 0.1656], ["Si", 0.0, 0.3333, 0.1656], ["C", 1.0, 0.5, 0.1793], ["C", 0.1667, 0.8333, 0.1793], ["C", 0.0, 0.0, 0.1793], ["C", 0.1667, 0.3333, 0.1793], ["C", 0.3333, 0.6667, 0.1793], ["C", 0.3333, 0.1667, 0.1793], ["C", 0.5, 0.5, 0.1793], ["C", 0.6667, 0.8333, 0.1793], ["C", 0.5, 1.0, 0.1793], ["C", 0.6667, 0.3333, 0.1793], ["C", 0.8333, 0.6667, 0.1793], ["C", 0.8333, 0.1667, 0.1793], ["Si", 1.0, 0.5, 0.2208], ["Si", 0.1667, 0.8333, 0.2208], ["Si", 0.0, 0.0, 0.2208], ["Si", 0.1667, 0.3333, 0.2208], ["Si", 0.3333, 0.6667, 0.2208], ["Si", 0.3333, 0.1667, 0.2208], ["Si", 0.5, 0.5, 0.2208], ["Si", 0.6667, 0.8333, 0.2208], ["Si", 0.5, 1.0, 0.2208], ["Si", 0.6667, 0.3333, 0.2208], ["Si", 0.8333, 0.6667, 0.2208], ["Si", 0.8333, 0.1667, 0.2208], ["C", 0.1667, 0.6667, 0.2347], ["C", 0.3333, 0.0, 0.2347], ["C", 0.1667, 0.1667, 0.2347], ["C", 0.3333, 0.5, 0.2347], ["C", 0.5, 0.8333, 0.2347], ["C", 0.5, 0.3333, 0.2347], ["C", 0.6667, 0.6667, 0.2347], ["C", 0.8333, 0.0, 0.2347], ["C", 0.6667, 0.1667, 0.2347], ["C", 0.8333, 0.5, 0.2347], ["C", 0.0, 0.8333, 0.2347], ["C", 0.0, 0.3333, 0.2347], ["H", 0.1667, 0.6667, 0.2581], ["H", 0.3333, 0.0, 0.2581], ["H", 0.1667, 0.1667, 0.2581], ["H", 0.3333, 0.5, 0.2581], ["H", 0.5, 0.8333, 0.2581], ["H", 0.5, 0.3333, 0.2581], ["H", 0.6667, 0.6667, 0.2581], ["H", 0.8333, 0.0, 0.2581], ["H", 0.6667, 0.1667, 0.2581], ["H", 0.8333, 0.5, 0.2581], ["H", 0.0, 0.8333, 0.2581], ["H", 0.0, 0.3333, 0.2581], ["O", 0.2325, 0.1084, 0.8027], ["O", 0.9882, 0.9942, 0.6377], ["O", 0.0175, 0.5326, 0.9631], ["O", 0.6443, 0.8767, 0.8792], ["B", 0.1046, 0.7936, 0.8428], ["B", 0.869, 0.4329, 0.8894], ["B", 0.4969, 0.7784, 0.9498], ["B", 0.6782, 0.6146, 0.6528], ["O", 0.5948, 0.5907, 0.7569], ["N", 0.3537, 0.5319, 0.6775], ["N", 0.4261, 0.0679, 0.8246], ["B", 0.786, 0.0043, 0.7968], ["Sc", 0.4614, 0.1511, 0.7783], ["N", 0.6548, 0.8893, 0.8074], ["O", 0.8899, 0.2867, 0.8117], ["Sc", 0.8348, 0.8648, 0.8928], ["B", 0.6664, 0.0413, 0.7548], ["B", 0.6288, 0.3244, 0.8819], ["O", 0.384, 0.8448, 0.8539], ["N", 0.9815, 0.5426, 0.9081], ["O", 0.3361, 0.5393, 0.8492], ["O", 0.8018, 0.0674, 0.7693], ["O", 0.6105, 0.8587, 0.6924], ["Sc", 0.7989, 0.8923, 0.6754], ["O", 0.3707, 0.6896, 0.9647], ["B", 0.0844, 0.1079, 0.7188], ["O", 0.0333, 0.8888, 0.9253], ["O", 0.6824, 0.3364, 0.9656], ["N", 0.9275, 0.7606, 0.7553], ["O", 0.3049, 0.722, 0.6928], ["B", 0.6717, 0.582, 0.8857], ["O", 0.0418, 0.6998, 0.8665], ["O", 0.2153, 0.0026, 0.6796], ["O", 0.715, 0.6957, 0.8633], ["N", 0.623, 0.4452, 0.8706], ["O", 0.5894, 0.3185, 0.8242], ["Sc", 0.49, 0.1799, 0.6636], ["N", 0.1935, 0.3643, 0.6386], ["N", 0.5308, 0.518, 0.6413], ["Sc", 0.1532, 0.1595, 0.6577], ["O", 0.4894, 0.0055, 0.6378], ["O", 0.1915, 0.6908, 0.7557], ["B", 0.0714, 0.6822, 0.895], ["O", 0.1746, 0.7889, 0.9124], ["N", 0.9217, 0.3758, 0.681], ["O", 0.5328, 0.3536, 0.7633], ["O", 0.555, 0.1902, 0.8693], ["B", 0.9746, 0.2575, 0.953], ["O", 0.5509, 0.5286, 0.9612], ["N", 0.7623, 0.5741, 0.8237], ["N", 0.639, 0.8644, 0.9639], ["N", 0.8485, 0.1741, 0.6402], ["B", 0.657, 0.4525, 0.8386], ["O", 0.8914, 0.8426, 0.8293], ["Sc", 0.9436, 0.5044, 0.8215], ["O", 0.3169, 0.6402, 0.6351], ["B", 0.2739, 0.05, 0.8235], ["O", 0.8808, 0.4789, 0.7807], ["N", 0.2099, 0.8843, 0.962], ["N", 0.4241, 0.3393, 0.6846], ["O", 0.7156, 0.1099, 0.7256], ["O", 0.3294, 0.1702, 0.6352], ["B", 0.9733, 0.9564, 0.9422], ["O", 0.871, 0.4086, 0.8617], ["Sc", 0.8673, 0.3027, 0.7628], ["O", 0.3537, 0.4184, 0.7763], ["B", 0.7906, 0.7026, 0.8369], ["B", 0.3328, 0.2948, 0.7072], ["B", 0.6204, 0.1222, 0.7074], ["O", 0.348, 0.1518, 0.9652], ["B", 0.4396, 0.4638, 0.6684], ["O", 0.9511, 0.3339, 0.931], ["O", 0.4814, 0.7839, 0.92], ["O", 0.6352, 0.147, 0.7697], ["B", 0.528, 0.1936, 0.8399], ["Sc", 0.4939, 0.7505, 0.8409], ["N", 0.9234, 0.0767, 0.814], ["B", 0.3496, 0.9388, 0.8443], ["Sc", 0.2465, 0.5514, 0.7725], ["N", 0.7001, 0.6352, 0.9143], ["N", 0.0955, 0.3038, 0.8426], ["O", 0.8046, 0.6612, 0.6365], ["Sc", 0.1176, 0.8085, 0.7731], ["O", 0.8096, 0.6669, 0.9632], ["O", 0.653, 0.8413, 0.6376], ["N", 0.8594, 0.9664, 0.9303], ["B", 0.1356, 0.8521, 0.9337], ["B", 0.8167, 0.3653, 0.7005], ["O", 0.483, 0.0195, 0.6995], ["N", 0.5499, 0.8834, 0.756], ["B", 0.3458, 0.0221, 0.9624], ["B", 0.0661, 0.1857, 0.8586], ["B", 0.5941, 0.8924, 0.9048], ["O", 0.6981, 0.6682, 0.6803], ["O", 0.034, 0.0145, 0.9682], ["B", 0.8858, 0.2788, 0.6597], ["O", 0.834, 0.4278, 0.7276], ["B", 0.4889, 0.4545, 0.7655], ["B", 0.9933, 0.4812, 0.9353], ["O", 0.6717, 0.022, 0.9213], ["O", 0.077, 0.3408, 0.7654], ["Sc", 0.5997, 0.746, 0.729], ["N", 0.2262, 0.2319, 0.7262], ["Sc", 0.4723, 0.8356, 0.6623], ["N", 0.2126, 0.9427, 0.8468], ["N", 0.1603, 0.8145, 0.6387], ["B", 0.3333, 0.6133, 0.7005], ["O", 0.416, 0.7107, 0.7967], ["O", 0.3687, 0.6091, 0.7294], ["O", 0.0737, 0.7337, 0.816], ["B", 0.9647, 0.227, 0.8214], ["B", 0.2056, 0.4662, 0.8369], ["B", 0.5403, 0.8284, 0.786], ["O", 0.8133, 0.8572, 0.722], ["B", 0.7549, 0.9919, 0.946], ["B", 0.9378, 0.9853, 0.8356], ["O", 0.1521, 0.5223, 0.8165], ["B", 0.1847, 0.908, 0.6594], ["O", 0.7277, 0.3417, 0.9043], ["O", 0.4817, 0.0274, 0.9653], ["Sc", 0.3596, 0.8462, 0.7318], ["B", 0.2756, 0.5072, 0.6496], ["Sc", 0.1656, 0.2206, 0.7714], ["N", 0.9991, 0.0444, 0.8649], ["Sc", 0.7748, 0.5435, 0.7554], ["B", 0.9184, 0.8697, 0.7407], ["O", 0.1101, 0.3088, 0.964], ["O", 0.3106, 0.9768, 0.7572], ["O", 0.033, 0.0218, 0.744], ["O", 0.6429, 0.3146, 0.6374], ["O", 0.6634, 0.2564, 0.695], ["N", 0.8337, 0.1442, 0.9643], ["B", 0.6838, 0.6059, 0.9452], ["O", 0.0138, 0.0844, 0.6933], ["Sc", 0.6922, 0.2038, 0.9393]]}, "structure_after_r2scan": {"lattice_angstrom": [[9.228, 5.328, 0.0], [-9.228, 5.328, 0.0], [0.0, 0.0, 45.604]], "sites_fractional": [["Si", 0.9983, 0.4984, 0.5942], ["Si", 0.1642, 0.8307, 0.6022], ["Si", 0.9959, 0.9968, 0.6014], ["Si", 0.1711, 0.3373, 0.6009], ["Si", 0.3313, 0.6602, 0.5993], ["Si", 0.333, 0.1656, 0.5997], ["Si", 0.5044, 0.498, 0.6024], ["Si", 0.6653, 0.8332, 0.6019], ["Si", 0.4975, 0.9988, 0.6017], ["Si", 0.6596, 0.3239, 0.6024], ["Si", 0.8295, 0.6676, 0.6009], ["Si", 0.8331, 0.1655, 0.6033], ["C", 0.166, 0.6652, 0.5868], ["C", 0.3312, 0.9972, 0.5871], ["C", 0.1638, 0.1655, 0.5876], ["C", 0.3376, 0.499, 0.5864], ["C", 0.4968, 0.8311, 0.588], ["C", 0.4999, 0.3321, 0.5868], ["C", 0.665, 0.6665, 0.587], ["C", 0.8316, 0.9992, 0.5877], ["C", 0.6662, 0.1632, 0.5877], ["C", 0.8293, 0.4972, 0.5888], ["C", 0.9981, 0.831, 0.5876], ["C", 0.0002, 0.3325, 0.5873], ["Si", 0.167, 0.6669, 0.545], ["Si", 0.3331, 0.9996, 0.546], ["Si", 0.1661, 0.1665, 0.5461], ["Si", 0.3352, 0.4997, 0.5456], ["Si", 0.4999, 0.8331, 0.5462], ["Si", 0.4999, 0.333, 0.5459], ["Si", 0.6659, 0.667, 0.546], ["Si", 0.8325, 0.9996, 0.5464], ["Si", 0.666, 0.1654, 0.5464], ["Si", 0.8318, 0.4991, 0.5456], ["Si", 0.9995, 0.8335, 0.5462], ["Si", 0.9999, 0.3326, 0.5453], ["C", 0.1667, 0.5, 0.532], ["C", 0.3333, 0.8333, 0.532], ["C", 0.1667, 1.0, 0.532], ["C", 0.3333, 0.3333, 0.532], ["C", 0.5, 0.6667, 0.532], ["C", 0.5, 0.1667, 0.532], ["C", 0.6667, 0.5, 0.532], ["C", 0.8333, 0.8333, 0.532], ["C", 0.6667, 1.0, 0.532], ["C", 0.8333, 0.3333, 0.532], ["C", 0.0, 0.6667, 0.532], ["C", 0.0, 0.1667, 0.532], ["Si", 0.1667, 0.5, 0.4905], ["Si", 0.3333, 0.8333, 0.4905], ["Si", 0.1667, 1.0, 0.4905], ["Si", 0.3333, 0.3333, 0.4905], ["Si", 0.5, 0.6667, 0.4905], ["Si", 0.5, 0.1667, 0.4905], ["Si", 0.6667, 0.5, 0.4905], ["Si", 0.8333, 0.8333, 0.4905], ["Si", 0.6667, 1.0, 0.4905], ["Si", 0.8333, 0.3333, 0.4905], ["Si", 0.0, 0.6667, 0.4905], ["Si", 0.0, 0.1667, 0.4905], ["C", 0.1667, 0.6667, 0.4767], ["C", 0.3333, 0.0, 0.4767], ["C", 0.1667, 0.1667, 0.4767], ["C", 0.3333, 0.5, 0.4767], ["C", 0.5, 0.8333, 0.4767], ["C", 0.5, 0.3333, 0.4767], ["C", 0.6667, 0.6667, 0.4767], ["C", 0.8333, 0.0, 0.4767], ["C", 0.6667, 0.1667, 0.4767], ["C", 0.8333, 0.5, 0.4767], ["C", 0.0, 0.8333, 0.4767], ["C", 0.0, 0.3333, 0.4767], ["Si", 0.1667, 0.6667, 0.4353], ["Si", 0.3333, 0.0, 0.4353], ["Si", 0.1667, 0.1667, 0.4353], ["Si", 0.3333, 0.5, 0.4353], ["Si", 0.5, 0.8333, 0.4353], ["Si", 0.5, 0.3333, 0.4353], ["Si", 0.6667, 0.6667, 0.4353], ["Si", 0.8333, 0.0, 0.4353], ["Si", 0.6667, 0.1667, 0.4353], ["Si", 0.8333, 0.5, 0.4353], ["Si", 0.0, 0.8333, 0.4353], ["Si", 0.0, 0.3333, 0.4353], ["C", 1.0, 0.5, 0.4216], ["C", 0.1667, 0.8333, 0.4216], ["C", 0.0, 0.0, 0.4216], ["C", 0.1667, 0.3333, 0.4216], ["C", 0.3333, 0.6667, 0.4216], ["C", 0.3333, 0.1667, 0.4216], ["C", 0.5, 0.5, 0.4216], ["C", 0.6667, 0.8333, 0.4216], ["C", 0.5, 1.0, 0.4216], ["C", 0.6667, 0.3333, 0.4216], ["C", 0.8333, 0.6667, 0.4216], ["C", 0.8333, 0.1667, 0.4216], ["Si", 1.0, 0.5, 0.3801], ["Si", 0.1667, 0.8333, 0.3801], ["Si", 0.0, 0.0, 0.3801], ["Si", 0.1667, 0.3333, 0.3801], ["Si", 0.3333, 0.6667, 0.3801], ["Si", 0.3333, 0.1667, 0.3801], ["Si", 0.5, 0.5, 0.3801], ["Si", 0.6667, 0.8333, 0.3801], ["Si", 0.5, 1.0, 0.3801], ["Si", 0.6667, 0.3333, 0.3801], ["Si", 0.8333, 0.6667, 0.3801], ["Si", 0.8333, 0.1667, 0.3801], ["C", 0.1667, 0.6667, 0.3662], ["C", 0.3333, 0.0, 0.3662], ["C", 0.1667, 0.1667, 0.3662], ["C", 0.3333, 0.5, 0.3662], ["C", 0.5, 0.8333, 0.3662], ["C", 0.5, 0.3333, 0.3662], ["C", 0.6667, 0.6667, 0.3662], ["C", 0.8333, 0.0, 0.3662], ["C", 0.6667, 0.1667, 0.3662], ["C", 0.8333, 0.5, 0.3662], ["C", 0.0, 0.8333, 0.3662], ["C", 0.0, 0.3333, 0.3662], ["H", 0.1667, 0.6667, 0.3428], ["H", 0.3333, 0.0, 0.3428], ["H", 0.1667, 0.1667, 0.3428], ["H", 0.3333, 0.5, 0.3428], ["H", 0.5, 0.8333, 0.3428], ["H", 0.5, 0.3333, 0.3428], ["H", 0.6667, 0.6667, 0.3428], ["H", 0.8333, 0.0, 0.3428], ["H", 0.6667, 0.1667, 0.3428], ["H", 0.8333, 0.5, 0.3428], ["H", 0.0, 0.8333, 0.3428], ["H", 0.0, 0.3333, 0.3428], ["Si", 0.0027, 0.5064, 0.9995], ["Si", 0.1702, 0.8379, 0.9989], ["Si", 0.0046, 0.0005, 0.002], ["Si", 0.1597, 0.3298, 0.9995], ["Si", 0.3395, 0.6704, 0.9995], ["Si", 0.3371, 0.1709, 0.0009], ["Si", 0.5105, 0.5057, 0.9966], ["Si", 0.6632, 0.8383, 0.0001], ["Si", 0.4996, 0.0025, 0.002], ["Si", 0.6715, 0.335, 0.0002], ["Si", 0.8279, 0.6669, 0.9988], ["Si", 0.8321, 0.1598, 0.0018], ["C", 0.1708, 0.6698, 0.0125], ["C", 0.3333, 0.0023, 0.0152], ["C", 0.1698, 0.1704, 0.0141], ["C", 0.3345, 0.4977, 0.0105], ["C", 0.4983, 0.8358, 0.0152], ["C", 0.5041, 0.3378, 0.0127], ["C", 0.6658, 0.6709, 0.0134], ["C", 0.8351, 0.9972, 0.0148], ["C", 0.6679, 0.166, 0.0143], ["C", 0.8357, 0.5042, 0.0133], ["C", 0.9995, 0.8298, 0.013], ["C", 0.9973, 0.3354, 0.0136], ["Si", 0.1676, 0.6676, 0.0547], ["Si", 0.3329, 0.9998, 0.0558], ["Si", 0.1678, 0.1679, 0.0554], ["Si", 0.3339, 0.4991, 0.054], ["Si", 0.4993, 0.8337, 0.0558], ["Si", 0.5007, 0.3347, 0.0547], ["Si", 0.6663, 0.6673, 0.0548], ["Si", 0.8331, 0.9986, 0.0557], ["Si", 0.6668, 0.1663, 0.0556], ["Si", 0.8339, 0.5011, 0.0549], ["Si", 0.9995, 0.8316, 0.0549], ["Si", 0.9992, 0.334, 0.0552], ["C", 0.1667, 0.5, 0.0689], ["C", 0.3333, 0.8333, 0.0689], ["C", 0.1667, 1.0, 0.0689], ["C", 0.3333, 0.3333, 0.0689], ["C", 0.5, 0.6667, 0.0689], ["C", 0.5, 0.1667, 0.0689], ["C", 0.6667, 0.5, 0.0689], ["C", 0.8333, 0.8333, 0.0689], ["C", 0.6667, 1.0, 0.0689], ["C", 0.8333, 0.3333, 0.0689], ["C", 0.0, 0.6667, 0.0689], ["C", 0.0, 0.1667, 0.0689], ["Si", 0.1667, 0.5, 0.1104], ["Si", 0.3333, 0.8333, 0.1104], ["Si", 0.1667, 1.0, 0.1104], ["Si", 0.3333, 0.3333, 0.1104], ["Si", 0.5, 0.6667, 0.1104], ["Si", 0.5, 0.1667, 0.1104], ["Si", 0.6667, 0.5, 0.1104], ["Si", 0.8333, 0.8333, 0.1104], ["Si", 0.6667, 1.0, 0.1104], ["Si", 0.8333, 0.3333, 0.1104], ["Si", 0.0, 0.6667, 0.1104], ["Si", 0.0, 0.1667, 0.1104], ["C", 0.1667, 0.6667, 0.1243], ["C", 0.3333, 0.0, 0.1243], ["C", 0.1667, 0.1667, 0.1243], ["C", 0.3333, 0.5, 0.1243], ["C", 0.5, 0.8333, 0.1243], ["C", 0.5, 0.3333, 0.1243], ["C", 0.6667, 0.6667, 0.1243], ["C", 0.8333, 0.0, 0.1243], ["C", 0.6667, 0.1667, 0.1243], ["C", 0.8333, 0.5, 0.1243], ["C", 0.0, 0.8333, 0.1243], ["C", 0.0, 0.3333, 0.1243], ["Si", 0.1667, 0.6667, 0.1656], ["Si", 0.3333, 0.0, 0.1656], ["Si", 0.1667, 0.1667, 0.1656], ["Si", 0.3333, 0.5, 0.1656], ["Si", 0.5, 0.8333, 0.1656], ["Si", 0.5, 0.3333, 0.1656], ["Si", 0.6667, 0.6667, 0.1656], ["Si", 0.8333, 0.0, 0.1656], ["Si", 0.6667, 0.1667, 0.1656], ["Si", 0.8333, 0.5, 0.1656], ["Si", 0.0, 0.8333, 0.1656], ["Si", 0.0, 0.3333, 0.1656], ["C", 1.0, 0.5, 0.1793], ["C", 0.1667, 0.8333, 0.1793], ["C", 0.0, 0.0, 0.1793], ["C", 0.1667, 0.3333, 0.1793], ["C", 0.3333, 0.6667, 0.1793], ["C", 0.3333, 0.1667, 0.1793], ["C", 0.5, 0.5, 0.1793], ["C", 0.6667, 0.8333, 0.1793], ["C", 0.5, 1.0, 0.1793], ["C", 0.6667, 0.3333, 0.1793], ["C", 0.8333, 0.6667, 0.1793], ["C", 0.8333, 0.1667, 0.1793], ["Si", 1.0, 0.5, 0.2208], ["Si", 0.1667, 0.8333, 0.2208], ["Si", 0.0, 0.0, 0.2208], ["Si", 0.1667, 0.3333, 0.2208], ["Si", 0.3333, 0.6667, 0.2208], ["Si", 0.3333, 0.1667, 0.2208], ["Si", 0.5, 0.5, 0.2208], ["Si", 0.6667, 0.8333, 0.2208], ["Si", 0.5, 1.0, 0.2208], ["Si", 0.6667, 0.3333, 0.2208], ["Si", 0.8333, 0.6667, 0.2208], ["Si", 0.8333, 0.1667, 0.2208], ["C", 0.1667, 0.6667, 0.2347], ["C", 0.3333, 0.0, 0.2347], ["C", 0.1667, 0.1667, 0.2347], ["C", 0.3333, 0.5, 0.2347], ["C", 0.5, 0.8333, 0.2347], ["C", 0.5, 0.3333, 0.2347], ["C", 0.6667, 0.6667, 0.2347], ["C", 0.8333, 0.0, 0.2347], ["C", 0.6667, 0.1667, 0.2347], ["C", 0.8333, 0.5, 0.2347], ["C", 0.0, 0.8333, 0.2347], ["C", 0.0, 0.3333, 0.2347], ["H", 0.1667, 0.6667, 0.2581], ["H", 0.3333, 0.0, 0.2581], ["H", 0.1667, 0.1667, 0.2581], ["H", 0.3333, 0.5, 0.2581], ["H", 0.5, 0.8333, 0.2581], ["H", 0.5, 0.3333, 0.2581], ["H", 0.6667, 0.6667, 0.2581], ["H", 0.8333, 0.0, 0.2581], ["H", 0.6667, 0.1667, 0.2581], ["H", 0.8333, 0.5, 0.2581], ["H", 0.0, 0.8333, 0.2581], ["H", 0.0, 0.3333, 0.2581], ["O", 0.2586, 0.0885, 0.8011], ["O", 0.9972, 0.9971, 0.6374], ["O", 0.0201, 0.5332, 0.9633], ["O", 0.6573, 0.8684, 0.8799], ["B", 0.1186, 0.7732, 0.8416], ["B", 0.8774, 0.4248, 0.8898], ["B", 0.4981, 0.7758, 0.9494], ["B", 0.6781, 0.6012, 0.6525], ["O", 0.6088, 0.568, 0.7569], ["N", 0.3596, 0.5187, 0.6767], ["N", 0.4501, 0.0472, 0.8245], ["B", 0.8145, 0.9854, 0.7969], ["Sc", 0.4848, 0.1319, 0.7784], ["N", 0.6839, 0.8688, 0.8075], ["O", 0.9192, 0.2652, 0.8134], ["Sc", 0.8399, 0.8487, 0.8926], ["B", 0.6911, 0.0201, 0.7553], ["B", 0.64, 0.3158, 0.8807], ["O", 0.4028, 0.8198, 0.8524], ["N", 0.9856, 0.5393, 0.9084], ["O", 0.369, 0.5143, 0.8498], ["O", 0.8293, 0.0491, 0.7695], ["O", 0.6347, 0.8459, 0.6928], ["Sc", 0.8159, 0.8715, 0.6752], ["O", 0.3712, 0.6872, 0.9642], ["B", 0.1005, 0.0824, 0.7187], ["O", 0.0295, 0.8768, 0.9255], ["O", 0.6862, 0.3337, 0.9651], ["N", 0.946, 0.7368, 0.7568], ["O", 0.3223, 0.7115, 0.6938], ["B", 0.674, 0.5683, 0.8842], ["O", 0.0562, 0.6827, 0.8656], ["O", 0.2535, 0.0032, 0.6795], ["O", 0.7171, 0.6829, 0.8618], ["N", 0.6345, 0.4348, 0.8685], ["O", 0.5974, 0.3003, 0.8231], ["Sc", 0.4977, 0.1695, 0.6648], ["N", 0.1971, 0.3605, 0.6381], ["N", 0.534, 0.5077, 0.6404], ["Sc", 0.164, 0.1603, 0.6582], ["O", 0.4923, 0.9971, 0.6379], ["O", 0.2165, 0.6722, 0.7575], ["B", 0.0791, 0.676, 0.8949], ["O", 0.1788, 0.7874, 0.9119], ["N", 0.9291, 0.3687, 0.6828], ["O", 0.551, 0.3317, 0.763], ["O", 0.5698, 0.1798, 0.869], ["B", 0.9768, 0.255, 0.9531], ["O", 0.5491, 0.5238, 0.9608], ["N", 0.7434, 0.5602, 0.8187], ["N", 0.6395, 0.8622, 0.9635], ["N", 0.8532, 0.1784, 0.6396], ["B", 0.6561, 0.4383, 0.8359], ["O", 0.9128, 0.821, 0.8306], ["Sc", 0.9821, 0.4802, 0.8237], ["O", 0.3218, 0.638, 0.6357], ["B", 0.2974, 0.0289, 0.8223], ["O", 0.9002, 0.4544, 0.785], ["N", 0.2112, 0.8817, 0.9617], ["N", 0.4371, 0.3314, 0.6844], ["O", 0.7352, 0.0924, 0.726], ["O", 0.3331, 0.1667, 0.6352], ["B", 0.9715, 0.9483, 0.9419], ["O", 0.883, 0.3932, 0.8626], ["Sc", 0.8864, 0.283, 0.7645], ["O", 0.3693, 0.3926, 0.7757], ["B", 0.7908, 0.6873, 0.8345], ["B", 0.3467, 0.2815, 0.7073], ["B", 0.6388, 0.1051, 0.7082], ["O", 0.3484, 0.149, 0.9648], ["B", 0.4475, 0.4534, 0.668], ["O", 0.9546, 0.3332, 0.9315], ["O", 0.4857, 0.7807, 0.9195], ["O", 0.6573, 0.1224, 0.7711], ["B", 0.5442, 0.177, 0.8394], ["Sc", 0.5194, 0.7291, 0.8407], ["N", 0.9522, 0.0563, 0.8143], ["B", 0.37, 0.9161, 0.8435], ["Sc", 0.2715, 0.5304, 0.7728], ["N", 0.698, 0.6186, 0.9132], ["N", 0.1245, 0.282, 0.8441], ["O", 0.8082, 0.6657, 0.6366], ["Sc", 0.1416, 0.7926, 0.7734], ["O", 0.8081, 0.6614, 0.9627], ["O", 0.6607, 0.8365, 0.6377], ["N", 0.8578, 0.9566, 0.9295], ["B", 0.1358, 0.8451, 0.9336], ["B", 0.8266, 0.3516, 0.7038], ["O", 0.5052, 0.998, 0.6989], ["N", 0.5785, 0.8615, 0.7562], ["B", 0.3466, 0.0195, 0.9623], ["B", 0.093, 0.1639, 0.8603], ["B", 0.6015, 0.8878, 0.9044], ["O", 0.693, 0.6421, 0.6809], ["O", 0.0343, 0.0121, 0.9674], ["B", 0.8913, 0.2771, 0.6605], ["O", 0.8435, 0.4056, 0.7316], ["B", 0.5053, 0.4309, 0.7655], ["B", 0.9952, 0.4794, 0.9357], ["O", 0.6754, 0.0195, 0.9204], ["O", 0.0973, 0.3225, 0.7658], ["Sc", 0.6211, 0.7182, 0.7274], ["N", 0.2385, 0.21, 0.7255], ["Sc", 0.4921, 0.8363, 0.6645], ["N", 0.2324, 0.9195, 0.8447], ["N", 0.1583, 0.8105, 0.6385], ["B", 0.3474, 0.5993, 0.7005], ["O", 0.4475, 0.6849, 0.7966], ["O", 0.3884, 0.5927, 0.7289], ["O", 0.087, 0.7071, 0.8153], ["B", 0.9925, 0.2042, 0.8228], ["B", 0.237, 0.4428, 0.8381], ["B", 0.5699, 0.8053, 0.7859], ["O", 0.8357, 0.8271, 0.721], ["B", 0.7569, 0.9868, 0.9453], ["B", 0.9634, 0.9649, 0.8362], ["O", 0.184, 0.5013, 0.818], ["B", 0.2038, 0.9043, 0.6598], ["O", 0.7346, 0.3378, 0.9042], ["O", 0.4824, 0.0248, 0.965], ["Sc", 0.3858, 0.8261, 0.7335], ["B", 0.2808, 0.5027, 0.6495], ["Sc", 0.1804, 0.1968, 0.7713], ["N", 0.0211, 0.0219, 0.8657], ["Sc", 0.7883, 0.5239, 0.7628], ["B", 0.9382, 0.8435, 0.7408], ["O", 0.1128, 0.3059, 0.964], ["O", 0.337, 0.9578, 0.7571], ["O", 0.0538, 0.9948, 0.7436], ["O", 0.6433, 0.3076, 0.6374], ["O", 0.6733, 0.2402, 0.6973], ["N", 0.8365, 0.1397, 0.9637], ["B", 0.6821, 0.5967, 0.9444], ["O", 0.0277, 0.0584, 0.6932], ["Sc", 0.6956, 0.1993, 0.9388]]}, "definitions": "The barrier for holes is the channel's valence edge less the insulator's, and that for electrons is the insulator's conduction edge less the channel's. By our own rule, the glass's valence edge passes over one filled level for every 20 anions, which in oxides usually puts it 0.2 to 0.7 eV under the highest, and with nitrogen can put it further. Its conduction edge passes over up to as many empty levels that are spread over fewer than ten atoms.", "run_times": ["r²SCAN and HSE06 on the channel's crystal (8 atoms): 8 s on 16 vCPUs (Intel Xeon).", "melt, quench and vibrations of the glass with PET-MAD, 6 runs (129 atoms): 2,625 to 3,085 s each on 4 vCPUs (AMD EPYC).", "r²SCAN relaxation of the glass in the DFT code, 6 runs (129 atoms): 164 to 560 s each on 16 vCPUs (AMD EPYC, Intel Xeon).", "levels of the glass in the DFT code, once with HSE06 and twice with dielectric-dependent PBE0, 6 runs (129 atoms): 253 to 499 s each on 16 vCPUs (AMD EPYC).", "melt and quench of the insulator on the channel with PET-MAD, 10 runs (303 atoms): 609 to 1,856 s each on 16 vCPUs (AMD EPYC, Intel Xeon).", "r²SCAN relaxation of the stack in the DFT code, 10 runs (399 atoms): 213 to 675 s each on 16 vCPUs (Intel Xeon)."]}